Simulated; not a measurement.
{"subject": "A step of wet etching: the Al–O bond of Al(OH)₂(H₂O)–OSi(OH)₃, attacked in water by H₂PO₄⁻, with 3 further water molecules", "context": "The cluster is a free molecule that stands for one site of a silicate of Al, with no lattice to hold it. A metal starts with at most four neighbours here, fewer than it has in many solids, and so may react far more easily than its film. Its levels include its uptake of water, which is taken to be fast, so they aren't like for like with a nonmetal's. It can take up only the case's own few waters, which it shares with any second metal, so it may still have too few. The etchant is met in hot phosphoric acid. Clusters and etchants are crossed systematically, so this needn't be a workable etch, and one step's rate isn't a film's etch rate.", "cluster_smiles": "O[Si](O)(O)[O:2][Al:1]([OH])([OH])<-[OH2]", "etchant_smiles": "[O-:3]P(O)(O)=O", "numbered_atoms": "1 is the centre, 2 leaves it, and 3 or an atom like it attacks. Protons on N, O, S and halogens are free to move, so the names are of the starting forms.", "total_charge": -1, "method": {"search": "A learned potential (OrbMol-v2), with a correction for the solvent that we fitted to DFT, searched at random for the complexes, intermediates and saddles, with protons passing directly or by way of the other molecules. It kept only paths on which the named etchant breaks the named bond, though a water may bind the centre too, and which leave the cluster's other bonds whole. So an attack by another of the molecules, on another bond or on a capping group may be faster. It also left out structures with a further bridge to a metal, which can be much lower. Most of that search ran on a quicker network that we taught to copy the potential, which then refined the lowest. A second search tried more of the waters on each metal, and other ways of sharing them and their protons, at the minima and saddles of the likelier paths, and a third did so again at those that then seemed to decide the barrier. DFT converged those that seemed clearly lower, and ωB97M-V chose among them. B3LYP-D4 binds each of a metal's ligands about 10 kJ/mol more weakly than ωB97M-V. That, and its liking for H₃O⁺, were then allowed for in choosing those forms, the paths and the side wells. All structures are closed shells, so no path by way of radicals, or of the solid's own electrons and holes, was searched.", "structures_and_vibrations": "B3LYP-D4 in PySCF, in a C-PCM continuum of water with SMD's radii (but at least 2 Å for metals), then converged the lowest candidates, followed each saddle downhill to both its ends by relaxations in short steps, and gave the vibrations, by differences of its forces. Its basis is def2-SVP on H to F, and def2-TZVP on heavier atoms without the main groups' f functions, with diffuse functions on N, chalcogens and halogens. Every structure, vibration and energy here is from DFT or beyond. ", "energies": "Final energies are single points by PySCF, in the def2-TZVPD basis with density fitting, in SMD's continuum of water at 25 °C, with SMD18's radii for Br and I and at least 2 Å for each metal. Elements past Kr have def2's scalar-relativistic core potentials, and there is no other relativity, no spin–orbit coupling and no counterpoise correction. The second continuum is C-PCM, with 1.2 times the van der Waals radii (1.32 Å for H, and at least 2.4 Å for metals) and no surface tensions. The values in a vacuum are on the same structures. There most ions with two or more negative charges don't bind their last electrons, which only the basis holds in. CCSD(T) is a composite estimate of its basis limit in a vacuum, with ωB97M-V's solvation energy added: Hartree–Fock in quadruple zeta, MP2's correlation extrapolated from triple and quadruple zeta (both by PySCF), and Psi4's DLPNO-CCSD(T) less its local MP2 in triple zeta, with its normal cut-offs, but for a tight one on pairs and looser ones on triples. The bases are jun-cc-pV(n+d)Z for H, B to F and Al to Cl, cc-pwCVnZ for the d block, and aug-cc-pwCVnZ less its highest diffuse shell for the heavier p block, with core potentials from Cu on. The d block's outer cores and the heavier p block's d shells are correlated, and other cores are frozen. On 14 small reactions of ours, the local approximation was 0.014 eV (0.6% of their mean size) from canonical CCSD(T) on average, and at most 0.04 eV (3%), and bound every complex a little too weakly.", "charges_and_bond_orders": "Charges, Wiberg's bond orders (both in intrinsic atomic orbitals) and frontier levels are ωB97M-V's in SMD. Atoms are numbered by their lines in that point's own structure, and angles are in degrees.", "free_energies": "A free energy adds to each method's energy the zero-point and thermal terms of a rigid rotor and harmonic oscillator, with Grimme's free-rotor entropy for soft modes, at 1 mol/L. Each state is the lowest arrangement that was found for it, with no symmetry number or entropy of conformers, so values are for one bond. Changes of conformer and of hydrogen bonds, the moves of protons away from an intermediate's centre or within the reactants' and products' complexes, and a metal's uptake of water are all taken to be fast.", "barriers_and_rates": "The barrier is the largest rise in free energy along the path, from the separate reactants, their complex, or any intermediate that is reached before that rise's top. B3LYP-D4, with estimated thermal terms, judges which minima off the path are so reached. But where such a minimum seemed deep enough to raise the barrier, and its way in lay within about 30 kJ/mol of that top, ωB97M-V at 25 °C settles it for all methods. Every method's barrier is along the path that is lowest by ωB97M-V, which needn't be its own lowest. Rates are Eyring's, with no tunnelling or recrossing. The continuum is that of pure water at 25 °C at every temperature, which is a rough stand-in for a hot or concentrated bath, and its own entropy is counted in the energy. Bringing molecules together costs a gas's entropy here, so a barrier from the separate reactants probably grows too fast with temperature, by roughly 15 kJ/mol in 100 K, and these rates give no reliable activation energy."}, "known_errors": "These calculations missed their check against measurements, in every method. On 31 measured rates of molecules in water, ωB97M-V's barriers are 13 kJ/mol (17%) off on average, which is over a hundredfold in rate. It orders 49 of 53 clearly different pairs of molecules' rates rightly, but its differences are about as far off as the measured ones are large. Against 19 etch rates of Si, Ge and their compounds, each taken as one site's barrier, it's 27 kJ/mol (30%) off, and orders only 16 of 21 clear pairs rightly, so it doesn't predict selectivities. Its 22 activation energies are 30 kJ/mol (51%) too low on average. No molecule tested an oxidation, fluoride's attack on Si, or any bond of Si or Ge but Si–O, and nothing tested HfO₂, ZrO₂, a low-k film or any III–V compound but AlN. For metals, ωB97M-V's barriers are 15 kJ/mol (29%) too low on average for eight exchanges on dissolved Al and Ga. Against nine etch rates of metals' oxides they are 44 (54%) too low, and order only 8 of 14 clear pairs rightly. In our own tests, three new searches in place of the one, with an earlier and less thorough way of following them up, moved 102 barriers by 4 kJ/mol (6%) on average, 13 of them by over 10, and by at most 26. Converging and vibrating the structures again in a triple-zeta basis on every atom moved 21 smaller cases' barriers by 1.2 kJ/mol (1.4%) on average, and by at most 4. The forces leave out the grid's response. Adding it, on a finer grid, moved 34 structures' free energies by 0.3 kJ/mol on average (0.4% of a typical barrier), and by at most 3.", "separate_reactants": {"about": "The zero of every level is the cluster alone at 1 mol/L, and the etchant together with its waters at 1 mol/L, each in the continuum. Its metal has taken up no more water there, so the other levels include any that it then binds.", "cluster": {"centre": "Al2", "centre's_charge": 1.58, "centre's_neighbours": [{"atoms": "Al2–O5", "group": "O(Si), which leaves", "length_ang": 1.746, "bond_order": 0.56, "charge": -1.08, "hydrogen_bonds_accepted": 0}, {"atoms": "Al2–O1", "group": "OH", "length_ang": 1.735, "bond_order": 0.66, "charge": -0.99, "hydrogen_bonds_accepted": 0, "angle_from_the_leaving_atom": 117}, {"atoms": "Al2–O3", "group": "OH", "length_ang": 1.735, "bond_order": 0.66, "charge": -0.99, "hydrogen_bonds_accepted": 0, "angle_from_the_leaving_atom": 111}, {"atoms": "Al2–O4", "group": "OH₂", "length_ang": 1.889, "bond_order": 0.37, "charge": -0.72, "hydrogen_bonds_accepted": 0, "angle_from_the_leaving_atom": 98}], "highest_filled_eV": -10.998, "lowest_empty_eV": 0.437}, "etchant_with_its_waters": {"molecules": "H₂PO₄⁻ + 3 H₂O", "highest_filled_eV": -10.132}}, "mechanism": "binding first: the metal takes a new group, beside its waters or in place of one, and the bond breaks afterwards", "lowest_path_found": [{"point": "the reactants' complex", "molecules": "AlSiH₇O₇ + H₂PO₄⁻ + 3 H₂O", "free_energy_at_25_C_kJ_per_mol": {"ωB97M-V": -25.4, "PBE0-D3(BJ)": -37.9, "r²SCAN-D4": -40.3, "LC-ωPBE-D3(BJ)": -27.8, "ωB97M-V in C-PCM": -34.1}, "energy_without_thermal_terms_by_ωB97M-V_kJ_per_mol": -101.9, "centre": "Al6", "centre's_charge": 1.56, "centre's_neighbours": [{"atoms": "Al6–O5", "group": "O(Si), which leaves", "length_ang": 1.74, "bond_order": 0.58, "charge": -1.07, "hydrogen_bonds_accepted": 0}, {"atoms": "Al6–O7", "group": "OH", "length_ang": 1.753, "bond_order": 0.59, "charge": -0.93, "hydrogen_bonds_accepted": 1, "angle_from_the_leaving_atom": 108}, {"atoms": "Al6–O8", "group": "OH", "length_ang": 1.746, "bond_order": 0.62, "charge": -0.94, "hydrogen_bonds_accepted": 1, "angle_from_the_leaving_atom": 109}, {"atoms": "Al6–O9", "group": "OH₂", "length_ang": 1.838, "bond_order": 0.42, "charge": -0.76, "hydrogen_bonds_accepted": 0, "angle_from_the_leaving_atom": 107}]}, {"point": "saddle 1", "what": "Between the two ends of its descents, Al6–O10 forms and H25 moves from O12 to O8.", "unstable_mode_per_cm": "79i", "that_mode_mostly_changes": ["Al6–O10"], "free_energy_at_25_C_kJ_per_mol": {"ωB97M-V": -3.4, "PBE0-D3(BJ)": -7.8, "r²SCAN-D4": -13.9, "LC-ωPBE-D3(BJ)": -3.5, "ωB97M-V in C-PCM": -17.0}, "energy_without_thermal_terms_by_ωB97M-V_kJ_per_mol": -79.3, "centre": "Al6", "centre's_charge": 1.5, "centre's_neighbours": [{"atoms": "Al6–O5", "group": "O(Si), which leaves", "length_ang": 1.737, "bond_order": 0.57, "charge": -1.07, "hydrogen_bonds_accepted": 0}, {"atoms": "Al6–O7", "group": "OH", "length_ang": 1.738, "bond_order": 0.66, "charge": -0.99, "hydrogen_bonds_accepted": 0, "angle_from_the_leaving_atom": 120}, {"atoms": "Al6–O8", "group": "OH", "length_ang": 1.768, "bond_order": 0.57, "charge": -0.93, "hydrogen_bonds_accepted": 1, "angle_from_the_leaving_atom": 117}, {"atoms": "Al6–O9", "group": "OH₂", "length_ang": 1.896, "bond_order": 0.38, "charge": -0.72, "hydrogen_bonds_accepted": 0, "angle_from_the_leaving_atom": 95}, {"atoms": "Al6–O10", "group": "O(P)", "length_ang": 2.739, "bond_order": 0.13, "charge": -1.02, "hydrogen_bonds_accepted": 1, "angle_from_the_leaving_atom": 81}], "other_changing_bonds": [{"atoms": "O8–H25", "length_ang": 1.519, "bond_order": 0.18}, {"atoms": "O12–H25", "length_ang": 1.032, "bond_order": 0.65}]}, {"point": "intermediate 1", "what": "an intermediate with the bond whole, and a new group other than water on the metal", "molecules": "AlSiH₇PO₁₀⁻ + 4 H₂O", "free_energy_at_25_C_kJ_per_mol": {"ωB97M-V": -56.2, "PBE0-D3(BJ)": -66.6, "r²SCAN-D4": -69.0, "LC-ωPBE-D3(BJ)": -58.6, "ωB97M-V in C-PCM": -79.1}, "energy_without_thermal_terms_by_ωB97M-V_kJ_per_mol": -126.1, "centre": "Al6", "centre's_charge": 1.52, "centre's_neighbours": [{"atoms": "Al6–O5", "group": "O(Si), which leaves", "length_ang": 1.744, "bond_order": 0.58, "charge": -1.07, "hydrogen_bonds_accepted": 0}, {"atoms": "Al6–O7", "group": "OH", "length_ang": 1.754, "bond_order": 0.61, "charge": -0.93, "hydrogen_bonds_accepted": 1, "angle_from_the_leaving_atom": 114}, {"atoms": "Al6–O8", "group": "OH", "length_ang": 1.763, "bond_order": 0.58, "charge": -0.95, "hydrogen_bonds_accepted": 1, "angle_from_the_leaving_atom": 107}, {"atoms": "Al6–O13", "group": "O(P)", "length_ang": 1.778, "bond_order": 0.5, "charge": -1.01, "hydrogen_bonds_accepted": 0, "angle_from_the_leaving_atom": 109}]}, {"point": "saddle 2", "what": "Between the two ends of its descents, H26 moves from O13 to O5.", "unstable_mode_per_cm": "544i", "that_mode_mostly_changes": ["O13–H26", "O5–H26"], "free_energy_at_25_C_kJ_per_mol": {"ωB97M-V": -26.1, "PBE0-D3(BJ)": -33.8, "r²SCAN-D4": -42.0, "LC-ωPBE-D3(BJ)": -31.0, "ωB97M-V in C-PCM": -36.5}, "energy_without_thermal_terms_by_ωB97M-V_kJ_per_mol": -92.9, "note": "By ωB97M-V, with the thermal terms, it lies under a neighbouring minimum, and so is no barrier from that side.", "centre": "Al6", "centre's_charge": 1.49, "centre's_neighbours": [{"atoms": "Al6–O5", "group": "OH(Si), which leaves", "length_ang": 1.918, "bond_order": 0.38, "charge": -0.94, "hydrogen_bonds_accepted": 0}, {"atoms": "Al6–O7", "group": "OH", "length_ang": 1.79, "bond_order": 0.54, "charge": -0.89, "hydrogen_bonds_accepted": 2, "angle_from_the_leaving_atom": 92}, {"atoms": "Al6–O8", "group": "OH", "length_ang": 1.772, "bond_order": 0.59, "charge": -0.93, "hydrogen_bonds_accepted": 1, "angle_from_the_leaving_atom": 92}, {"atoms": "Al6–O9", "group": "OH₂", "length_ang": 2.045, "bond_order": 0.3, "charge": -0.69, "hydrogen_bonds_accepted": 0, "angle_from_the_leaving_atom": 175}, {"atoms": "Al6–O10", "group": "O(P)", "length_ang": 1.796, "bond_order": 0.52, "charge": -1.03, "hydrogen_bonds_accepted": 0, "angle_from_the_leaving_atom": 92}], "other_changing_bonds": [{"atoms": "O5–H26", "length_ang": 1.165, "bond_order": 0.44}, {"atoms": "O13–H26", "length_ang": 1.252, "bond_order": 0.38}]}, {"point": "intermediate 2", "what": "an intermediate with the bond whole, and a new group other than water on the metal", "molecules": "AlSiH₉PO₁₁⁻ + 3 H₂O", "free_energy_at_25_C_kJ_per_mol": {"ωB97M-V": -20.2, "PBE0-D3(BJ)": -26.9, "r²SCAN-D4": -33.8, "LC-ωPBE-D3(BJ)": -24.5, "ωB97M-V in C-PCM": -28.7}, "energy_without_thermal_terms_by_ωB97M-V_kJ_per_mol": -93.7, "centre": "Al6", "centre's_charge": 1.49, "centre's_neighbours": [{"atoms": "Al6–O5", "group": "OH(Si), which leaves", "length_ang": 1.956, "bond_order": 0.34, "charge": -0.89, "hydrogen_bonds_accepted": 0}, {"atoms": "Al6–O7", "group": "OH", "length_ang": 1.787, "bond_order": 0.54, "charge": -0.89, "hydrogen_bonds_accepted": 2, "angle_from_the_leaving_atom": 91}, {"atoms": "Al6–O8", "group": "OH", "length_ang": 1.77, "bond_order": 0.59, "charge": -0.93, "hydrogen_bonds_accepted": 1, "angle_from_the_leaving_atom": 90}, {"atoms": "Al6–O9", "group": "OH₂", "length_ang": 2.024, "bond_order": 0.31, "charge": -0.69, "hydrogen_bonds_accepted": 0, "angle_from_the_leaving_atom": 176}, {"atoms": "Al6–O10", "group": "O(P)", "length_ang": 1.784, "bond_order": 0.53, "charge": -1.03, "hydrogen_bonds_accepted": 0, "angle_from_the_leaving_atom": 91}]}, {"point": "saddle 3", "what": "Between the two ends of its descents, Al6–O5 breaks.", "unstable_mode_per_cm": "87i", "that_mode_mostly_changes": ["O5–Al6"], "free_energy_at_25_C_kJ_per_mol": {"ωB97M-V": -13.0, "PBE0-D3(BJ)": -18.6, "r²SCAN-D4": -25.0, "LC-ωPBE-D3(BJ)": -15.1, "ωB97M-V in C-PCM": -23.2}, "energy_without_thermal_terms_by_ωB97M-V_kJ_per_mol": -85.1, "centre": "Al6", "centre's_charge": 1.51, "centre's_neighbours": [{"atoms": "Al6–O5", "group": "OH(Si), which leaves", "length_ang": 2.597, "bond_order": 0.14, "charge": -0.89, "hydrogen_bonds_accepted": 0}, {"atoms": "Al6–O7", "group": "OH", "length_ang": 1.761, "bond_order": 0.58, "charge": -0.93, "hydrogen_bonds_accepted": 1, "angle_from_the_leaving_atom": 83}, {"atoms": "Al6–O8", "group": "OH", "length_ang": 1.741, "bond_order": 0.65, "charge": -0.99, "hydrogen_bonds_accepted": 0, "angle_from_the_leaving_atom": 80}, {"atoms": "Al6–O9", "group": "OH₂", "length_ang": 1.882, "bond_order": 0.4, "charge": -0.73, "hydrogen_bonds_accepted": 0, "angle_from_the_leaving_atom": 174}, {"atoms": "Al6–O12", "group": "O(P)", "length_ang": 1.75, "bond_order": 0.54, "charge": -1.03, "hydrogen_bonds_accepted": 0, "angle_from_the_leaving_atom": 81}]}, {"point": "the products' complex", "molecules": "AlH₅PO₇⁻ + SiH₄O₄ + 3 H₂O", "free_energy_at_25_C_kJ_per_mol": {"ωB97M-V": -37.1, "PBE0-D3(BJ)": -48.4, "r²SCAN-D4": -51.8, "LC-ωPBE-D3(BJ)": -40.4, "ωB97M-V in C-PCM": -59.1}, "energy_without_thermal_terms_by_ωB97M-V_kJ_per_mol": -104.1, "centre": "Al6", "centre's_charge": 1.54, "centre's_neighbours": [{"atoms": "Al6–O5", "group": "OH(Si), which leaves", "length_ang": 4.302, "bond_order": 0, "charge": -0.95, "hydrogen_bonds_accepted": 0}, {"atoms": "Al6–O7", "group": "OH", "length_ang": 1.77, "bond_order": 0.57, "charge": -0.93, "hydrogen_bonds_accepted": 1}, {"atoms": "Al6–O8", "group": "OH", "length_ang": 1.756, "bond_order": 0.6, "charge": -0.95, "hydrogen_bonds_accepted": 1}, {"atoms": "Al6–O9", "group": "OH", "length_ang": 1.757, "bond_order": 0.6, "charge": -0.93, "hydrogen_bonds_accepted": 1}, {"atoms": "Al6–O12", "group": "O(P)", "length_ang": 1.776, "bond_order": 0.51, "charge": -1.01, "hydrogen_bonds_accepted": 0}]}], "barrier": {"at_25_C_kJ_per_mol": {"ωB97M-V": 43.1, "PBE0-D3(BJ)": 48.0, "r²SCAN-D4": 44.0, "LC-ωPBE-D3(BJ)": 43.5, "ωB97M-V in C-PCM": 56.0}, "range_over_the_methods_kJ_per_mol": 12.9, "that_range_as_percent_of_ωB97M-V's_barrier": 30, "by_ωB97M-V_it_runs": "from intermediate 1 to saddle 3", "its_parts_by_ωB97M-V_kJ_per_mol": {"energy_in_a_vacuum": 80.0, "the_continuum": -39.0, "zero_point_energy": 0.0, "thermal_enthalpy": -2.0, "minus_T_times_entropy": 4.2}, "the_same_rise_by_the_structures'_B3LYP-D4_kJ_per_mol": 50.2}, "rates": [{"celsius": 25, "barrier_by_ωB97M-V_kJ_per_mol": 43.1, "log10_of_the_rate_per_second_with_1_mol_per_L_of_etchant": {"ωB97M-V": 5.2, "PBE0-D3(BJ)": 4.4, "r²SCAN-D4": 5.1, "LC-ωPBE-D3(BJ)": 5.2, "ωB97M-V in C-PCM": 3.0}}, {"celsius": 80, "barrier_by_ωB97M-V_kJ_per_mol": 43.8, "log10_of_the_rate_per_second_with_1_mol_per_L_of_etchant": {"ωB97M-V": 6.4, "PBE0-D3(BJ)": 5.7, "r²SCAN-D4": 6.3, "LC-ωPBE-D3(BJ)": 6.3, "ωB97M-V in C-PCM": 4.5}}, {"celsius": 160, "barrier_by_ωB97M-V_kJ_per_mol": 44.8, "log10_of_the_rate_per_second_with_1_mol_per_L_of_etchant": {"ωB97M-V": 7.6, "PBE0-D3(BJ)": 7.0, "r²SCAN-D4": 7.5, "LC-ωPBE-D3(BJ)": 7.5, "ωB97M-V in C-PCM": 6.0}}], "another_path": {"mechanism": "binding first: the metal takes a new group, beside its waters or in place of one, and the bond breaks afterwards", "points": ["the reactants' complex", {"point": "saddle 4", "what": "Between the two ends of its descents, Al6–O10 forms and H25 moves from O12 to O8.", "unstable_mode_per_cm": "596i", "that_mode_mostly_changes": ["O8–H25", "O12–H25"], "free_energy_at_25_C_kJ_per_mol": {"ωB97M-V": 5.3, "PBE0-D3(BJ)": -2.3, "r²SCAN-D4": -9.4, "LC-ωPBE-D3(BJ)": 1.8, "ωB97M-V in C-PCM": 1.6}, "energy_without_thermal_terms_by_ωB97M-V_kJ_per_mol": -61.4, "centre": "Al6", "centre's_charge": 1.5, "centre's_neighbours": [{"atoms": "Al6–O5", "group": "O(Si), which leaves", "length_ang": 1.749, "bond_order": 0.56, "charge": -1.07, "hydrogen_bonds_accepted": 0}, {"atoms": "Al6–O7", "group": "OH", "length_ang": 1.749, "bond_order": 0.65, "charge": -0.99, "hydrogen_bonds_accepted": 0, "angle_from_the_leaving_atom": 124}, {"atoms": "Al6–O8", "group": "OH", "length_ang": 1.799, "bond_order": 0.5, "charge": -0.87, "hydrogen_bonds_accepted": 1, "angle_from_the_leaving_atom": 117}, {"atoms": "Al6–O9", "group": "OH₂", "length_ang": 1.934, "bond_order": 0.36, "charge": -0.72, "hydrogen_bonds_accepted": 0, "angle_from_the_leaving_atom": 92}, {"atoms": "Al6–O10", "group": "OH(P)", "length_ang": 2.2, "bond_order": 0.24, "charge": -0.8, "hydrogen_bonds_accepted": 0, "angle_from_the_leaving_atom": 87}], "other_changing_bonds": [{"atoms": "O8–H25", "length_ang": 1.258, "bond_order": 0.36}, {"atoms": "O12–H25", "length_ang": 1.162, "bond_order": 0.47}]}, {"point": "intermediate 3", "what": "an intermediate with the bond whole, and a new group other than water on the metal", "molecules": "AlSiH₉PO₁₁⁻ + 3 H₂O", "free_energy_at_25_C_kJ_per_mol": {"ωB97M-V": -5.3, "PBE0-D3(BJ)": -11.1, "r²SCAN-D4": -17.9, "LC-ωPBE-D3(BJ)": -7.0, "ωB97M-V in C-PCM": -14.7}, "energy_without_thermal_terms_by_ωB97M-V_kJ_per_mol": -73.5, "centre": "Al6", "centre's_charge": 1.49, "centre's_neighbours": [{"atoms": "Al6–O5", "group": "O(Si), which leaves", "length_ang": 1.75, "bond_order": 0.57, "charge": -1.07, "hydrogen_bonds_accepted": 0}, {"atoms": "Al6–O7", "group": "OH", "length_ang": 1.776, "bond_order": 0.56, "charge": -0.91, "hydrogen_bonds_accepted": 1, "angle_from_the_leaving_atom": 122}, {"atoms": "Al6–O8", "group": "OH", "length_ang": 1.773, "bond_order": 0.59, "charge": -0.93, "hydrogen_bonds_accepted": 1, "angle_from_the_leaving_atom": 118}, {"atoms": "Al6–O9", "group": "OH₂", "length_ang": 2.03, "bond_order": 0.31, "charge": -0.69, "hydrogen_bonds_accepted": 0, "angle_from_the_leaving_atom": 88}, {"atoms": "Al6–O12", "group": "OH(P)", "length_ang": 2.026, "bond_order": 0.31, "charge": -0.83, "hydrogen_bonds_accepted": 0, "angle_from_the_leaving_atom": 93}]}, {"point": "saddle 5", "what": "Between the two ends of its descents, H25 moves from O12 to O16.", "unstable_mode_per_cm": "665i", "that_mode_mostly_changes": ["O16–H25", "O12–H25"], "free_energy_at_25_C_kJ_per_mol": {"ωB97M-V": -3.0, "PBE0-D3(BJ)": -12.3, "r²SCAN-D4": -20.9, "LC-ωPBE-D3(BJ)": -7.3, "ωB97M-V in C-PCM": -9.0}, "energy_without_thermal_terms_by_ωB97M-V_kJ_per_mol": -66.2, "centre": "Al6", "centre's_charge": 1.48, "centre's_neighbours": [{"atoms": "Al6–O5", "group": "O(Si), which leaves", "length_ang": 1.757, "bond_order": 0.56, "charge": -1.07, "hydrogen_bonds_accepted": 0}, {"atoms": "Al6–O7", "group": "OH", "length_ang": 1.777, "bond_order": 0.56, "charge": -0.92, "hydrogen_bonds_accepted": 1, "angle_from_the_leaving_atom": 122}, {"atoms": "Al6–O8", "group": "OH", "length_ang": 1.78, "bond_order": 0.58, "charge": -0.93, "hydrogen_bonds_accepted": 1, "angle_from_the_leaving_atom": 118}, {"atoms": "Al6–O9", "group": "OH₂", "length_ang": 2.073, "bond_order": 0.29, "charge": -0.69, "hydrogen_bonds_accepted": 0, "angle_from_the_leaving_atom": 86}, {"atoms": "Al6–O12", "group": "OH(P)", "length_ang": 1.965, "bond_order": 0.35, "charge": -0.9, "hydrogen_bonds_accepted": 0, "angle_from_the_leaving_atom": 94}], "other_changing_bonds": [{"atoms": "O12–H25", "length_ang": 1.19, "bond_order": 0.43}, {"atoms": "O16–H25", "length_ang": 1.23, "bond_order": 0.4}]}, "intermediate 1", "saddle 2", "intermediate 2", "saddle 3", "the products' complex"], "barrier_at_25_C_kJ_per_mol": {"ωB97M-V": 43.1, "PBE0-D3(BJ)": 48.0, "r²SCAN-D4": 44.0, "LC-ωPBE-D3(BJ)": 43.5, "ωB97M-V in C-PCM": 56.0}}, "net_reaction": {"about": "That bond's reaction with the neutral reagent, between separate molecules in the continuum with no explicit water, each at 1 mol/L but for water, which is pure. Against eight measured equilibria, ωB97M-V's net reactions are 28 kJ/mol (109%) too favourable for the four in which HF replaces a borate's OH, and 6 (47%) off on average for the rest.", "smiles": "O=P(O)(O)O + [OH][Al]([OH])(<-[OH2])[O][Si](O)(O)O >> O=P(O)(O)[O][Al]([OH])([OH])<-[OH2] + O[Si](O)(O)O", "free_energy_at_25_C_kJ_per_mol": {"ωB97M-V": -21.4, "PBE0-D3(BJ)": -22.6, "r²SCAN-D4": -21.8, "LC-ωPBE-D3(BJ)": -22.6, "CCSD(T)": -21.9, "ωB97M-V in C-PCM": -20.3}, "energy_without_thermal_terms_by_ωB97M-V_kJ_per_mol": -22.0}, "other_saddles_or_held_points": {"about": "These are the structures' own B3LYP-D4 energies, with no thermal terms, above the reactants' complex. None is on the paths above.", "list": [{"between": ["the products' complex", "intermediate 1"], "is_a_saddle": true, "energy_kJ_per_mol": 40.8, "changing_bonds_ang": ["O–Al 2.68", "O–H 1.02", "O–H 1.53"]}]}, "starts_in_the_search": 10882, "series": ["M(OH)₂(H₂O)–OSi(OH)₃, in which what changes is the element M", "Al(OH)₂(H₂O)–OSi(OH)₃ with each etchant"], "structures_ang": {"the separate cluster": ["O 0.134 1.216 2.750", "Al 0.740 0.417 1.334", "O 2.472 0.324 1.316", "O 0.028 -1.332 1.302", "O 0.112 0.955 -0.204", "Si -0.574 0.390 -1.535", "O 0.335 0.539 -2.889", "O -0.872 -1.205 -1.175", "O -1.940 1.174 -1.977", "H -0.822 1.285 2.871", "H 2.945 0.291 2.158", "H -0.344 -1.583 0.410", "H 0.518 -2.089 1.665", "H 1.223 0.153 -2.888", "H -1.303 -1.795 -1.811", "H -2.653 1.261 -1.327"], "the reactants' complex": ["O -2.167 1.495 0.207", "Si -1.601 0.613 -1.063", "O -2.673 0.549 -2.308", "O -0.336 1.432 -1.715", "O -1.206 -0.866 -0.578", "Al -0.365 -1.680 0.709", "O 0.572 -2.984 0.006", "O -1.503 -2.037 1.985", "O 0.890 -0.511 1.371", "O 4.146 -0.490 -2.401", "P 2.831 -0.628 -1.708", "O 1.683 -0.114 -2.705", "O 2.554 -2.184 -1.514", "O 2.667 0.087 -0.373", "O 0.039 1.902 1.976", "O 1.591 2.540 -0.203", "O -3.277 0.008 2.139", "H -2.661 0.976 0.904", "H -3.396 -0.092 -2.248", "H 0.275 1.962 -1.137", "H 0.932 -3.665 0.592", "H -1.189 -2.406 2.821", "H 0.562 0.383 1.709", "H 1.636 -0.299 0.699", "H 0.936 0.398 -2.300", "H 1.773 -2.453 -0.929", "H -0.808 1.887 1.481", "H 0.655 2.332 1.342", "H 2.129 1.708 -0.295", "H 2.139 3.265 -0.537", "H -4.157 -0.342 1.935", "H -2.673 -0.783 2.139"], "saddle 1": ["O 0.873 1.096 -2.792", "Si -0.350 0.724 -1.772", "O -1.765 0.629 -2.621", "O -0.575 1.924 -0.661", "O -0.120 -0.700 -1.084", "Al -0.104 -1.627 0.385", "O 1.028 -2.930 0.588", "O -0.576 -0.787 1.867", "O -1.672 -2.612 -0.022", "O 2.234 -0.236 0.706", "P 2.113 1.033 1.517", "O 1.242 0.718 2.809", "O 3.537 1.464 2.134", "O 1.615 2.255 0.795", "O -3.427 -0.860 -0.790", "O -2.567 1.040 1.046", "O 3.163 0.067 -1.799", "H 1.761 0.738 -2.516", "H -2.125 1.433 -3.024", "H 0.229 2.114 -0.094", "H 1.924 -2.641 0.807", "H -1.344 -0.190 1.753", "H -2.042 -3.207 0.649", "H -2.424 -1.998 -0.340", "H 0.470 0.091 2.533", "H 4.001 0.743 2.592", "H -3.012 -0.431 -1.568", "H -3.306 -0.189 -0.078", "H -3.070 1.723 1.515", "H -1.909 1.516 0.484", "H 2.855 -0.085 -0.863", "H 3.341 -0.816 -2.154"], "intermediate 1": ["O 3.355 2.147 -0.346", "Si 1.943 1.316 -0.516", "O 2.301 -0.288 -0.656", "O 1.366 1.896 -1.936", "O 0.930 1.546 0.708", "Al -0.692 1.237 1.271", "O -0.856 1.244 3.018", "O -1.755 2.328 0.384", "O -1.333 1.503 -2.148", "O -1.282 -2.622 2.020", "P -0.638 -1.858 0.800", "O -1.301 -2.589 -0.423", "O -1.162 -0.412 0.803", "O 0.859 -1.945 0.804", "O 1.664 -1.390 -3.092", "O -1.010 -1.172 4.164", "O -1.031 -1.235 -2.584", "H 3.972 1.843 0.335", "H 1.771 -0.916 -0.084", "H 0.397 1.779 -2.095", "H -0.608 2.023 3.532", "H -2.684 2.365 0.649", "H -1.817 2.021 -2.807", "H -1.612 1.852 -1.256", "H -1.205 -2.063 -1.303", "H -1.190 -0.278 -2.408", "H 1.982 -1.016 -2.235", "H 1.971 -2.310 -3.095", "H -0.173 -1.352 4.619", "H -0.920 -0.245 3.799", "H -1.170 -2.113 2.896", "H -0.071 -1.298 -2.820"], "saddle 2": ["O 1.038 -2.434 -1.750", "Si 1.760 -1.085 -1.162", "O 3.148 -1.393 -0.365", "O 2.187 -0.090 -2.384", "O 0.665 -0.387 -0.145", "Al -1.235 -0.546 0.072", "O -1.550 0.706 -1.167", "O -1.189 -2.263 -0.368", "O -3.232 -0.741 0.468", "O -1.142 0.039 1.767", "P -0.124 0.867 2.606", "O -0.515 2.402 2.398", "O 1.265 0.651 1.940", "O -0.172 0.568 4.065", "O -0.086 0.942 -3.411", "O -0.531 3.019 -0.181", "O 2.924 -1.501 2.334", "H 0.149 -2.581 -1.316", "H 3.101 -1.534 0.617", "H 1.417 0.317 -2.864", "H -2.478 0.889 -1.366", "H -2.014 -2.760 -0.442", "H -3.644 0.008 0.930", "H -3.825 -0.961 -0.269", "H -0.507 2.679 1.430", "H 1.055 0.140 0.817", "H -0.657 0.880 -2.596", "H -0.016 1.890 -3.600", "H 0.378 3.091 -0.510", "H -0.889 2.186 -0.593", "H 2.299 -0.738 2.377", "H 2.419 -2.259 2.665"], "intermediate 2": ["O 1.021 -2.418 -1.765", "Si 1.777 -1.093 -1.183", "O 3.149 -1.405 -0.372", "O 2.195 -0.084 -2.391", "O 0.673 -0.389 -0.151", "Al -1.262 -0.548 0.088", "O -1.545 0.702 -1.157", "O -1.182 -2.257 -0.367", "O -3.237 -0.746 0.481", "O -1.126 0.021 1.773", "P -0.126 0.866 2.628", "O -0.556 2.396 2.407", "O 1.272 0.682 2.009", "O -0.238 0.571 4.088", "O -0.080 0.931 -3.404", "O -0.477 3.006 -0.190", "O 2.904 -1.458 2.303", "H 0.137 -2.564 -1.315", "H 3.097 -1.525 0.617", "H 1.421 0.321 -2.870", "H -2.470 0.900 -1.360", "H -1.999 -2.766 -0.450", "H -3.651 -0.008 0.961", "H -3.837 -0.962 -0.253", "H -0.510 2.672 1.443", "H 1.042 0.100 0.705", "H -0.650 0.871 -2.589", "H -0.013 1.879 -3.595", "H 0.444 3.037 -0.490", "H -0.850 2.178 -0.594", "H 2.275 -0.692 2.348", "H 2.405 -2.216 2.644"], "saddle 3": ["O 3.275 0.190 2.457", "Si 1.734 -0.089 1.971", "O 0.989 1.370 1.973", "O 0.966 -1.088 2.999", "O 1.656 -0.805 0.498", "Al -0.587 -1.822 -0.324", "O -0.914 -1.960 1.401", "O 0.527 -2.971 -1.009", "O -2.173 -2.493 -1.082", "O -2.473 1.465 -1.607", "P -1.140 1.239 -0.940", "O -0.699 -0.246 -1.076", "O -1.390 1.493 0.630", "O -0.002 2.125 -1.418", "O 2.264 0.647 -1.645", "O -3.896 -0.757 -1.842", "O 1.659 3.317 0.323", "H 3.904 -0.548 2.440", "H 1.351 2.128 1.426", "H 0.182 -1.512 2.534", "H -1.818 -1.763 1.686", "H 1.451 -2.843 -0.756", "H -2.610 -3.270 -0.699", "H -2.893 -1.829 -1.395", "H 1.942 -0.277 -0.303", "H -0.569 1.431 1.181", "H 1.456 1.226 -1.637", "H 3.007 1.250 -1.487", "H -3.390 0.109 -1.789", "H -4.129 -0.867 -2.777", "H 1.313 4.174 0.614", "H 1.007 2.978 -0.349"], "the products' complex": ["O 1.986 1.965 1.432", "Si 2.010 0.461 2.075", "O 0.454 -0.031 2.283", "O 2.798 0.537 3.513", "O 2.866 -0.619 1.220", "Al -0.881 -1.689 -0.600", "O -0.493 -2.120 1.072", "O 0.344 -2.310 -1.694", "O -2.552 -2.033 -1.022", "O -2.385 1.951 -1.028", "P -1.103 1.446 -0.287", "O -0.714 0.064 -0.826", "O -1.564 1.281 1.221", "O 0.012 2.439 -0.418", "O 1.948 1.751 -2.243", "O -4.130 0.085 -1.312", "O 2.598 -0.802 -1.389", "H 1.297 2.184 0.757", "H 0.149 -0.905 1.869", "H 2.418 1.089 4.212", "H -1.216 -2.464 1.614", "H 0.554 -3.253 -1.657", "H -3.599 -0.756 -1.186", "H -2.920 -2.917 -0.888", "H 2.752 -0.677 0.222", "H -0.847 0.844 1.772", "H 1.256 2.049 -1.604", "H 2.691 2.359 -2.108", "H -4.774 0.096 -0.588", "H -3.115 1.235 -1.139", "H 2.368 0.098 -1.722", "H 1.793 -1.358 -1.549"], "saddle 4": ["O -0.382 0.229 -3.733", "Si -0.216 0.413 -2.107", "O -1.735 0.872 -1.591", "O 0.880 1.593 -1.864", "O 0.106 -0.944 -1.338", "Al 0.380 -1.778 0.175", "O 1.255 -3.287 0.308", "O -0.019 -0.883 1.684", "O -1.310 -2.708 0.047", "O 2.327 -0.757 0.259", "P 2.759 0.580 1.156", "O 1.955 0.269 2.451", "O 4.239 0.566 1.356", "O 2.194 1.782 0.418", "O -1.790 1.132 1.267", "O 0.099 3.115 1.471", "O -3.320 -1.268 -0.820", "H 0.422 0.166 -4.269", "H -2.146 1.650 -1.998", "H 1.370 1.637 -0.992", "H 2.206 -3.216 0.460", "H -0.737 -0.203 1.579", "H -2.116 -2.175 -0.248", "H -1.584 -3.261 0.796", "H 0.963 -0.266 2.169", "H 2.770 -0.795 -0.606", "H -1.156 1.879 1.400", "H -1.885 1.077 0.295", "H 0.898 2.636 1.127", "H 0.327 3.371 2.377", "H -2.860 -0.454 -1.130", "H -3.897 -0.972 -0.099"], "intermediate 3": ["O -1.528 -3.840 0.410", "Si -0.780 -2.478 -0.139", "O -1.735 -1.854 -1.329", "O 0.670 -2.946 -0.749", "O -0.635 -1.468 1.096", "Al 0.184 -0.056 1.727", "O 1.890 -0.091 2.219", "O -0.732 1.457 1.858", "O -0.335 -0.671 3.590", "O 2.291 -0.984 -1.511", "P 2.219 0.402 -0.933", "O 0.798 0.531 -0.113", "O 3.256 0.607 0.242", "O 2.315 1.542 -1.903", "O -2.421 2.447 0.042", "O -1.187 0.809 -1.681", "O 0.290 1.942 -3.644", "H -1.700 -4.551 -0.224", "H -1.602 -0.901 -1.546", "H 1.291 -2.220 -1.038", "H 2.167 -0.606 2.988", "H -1.169 1.600 2.708", "H -1.260 -0.944 3.712", "H -0.124 -0.092 4.341", "H -0.008 0.668 -0.752", "H 2.856 0.289 1.139", "H -2.218 3.387 -0.073", "H -1.785 2.122 0.743", "H -0.791 1.243 -2.481", "H -1.729 1.486 -1.196", "H 1.092 1.791 -3.078", "H 0.417 1.380 -4.423"], "saddle 5": ["O -1.625 -3.798 0.393", "Si -0.836 -2.463 -0.169", "O -1.787 -1.836 -1.366", "O 0.596 -2.974 -0.780", "O -0.670 -1.438 1.050", "Al 0.231 -0.043 1.623", "O 1.914 -0.177 2.179", "O -0.639 1.501 1.785", "O -0.350 -0.624 3.526", "O 2.410 -1.144 -1.357", "P 2.275 0.293 -0.915", "O 0.854 0.468 -0.169", "O 3.319 0.628 0.240", "O 2.411 1.332 -1.993", "O -2.289 2.451 -0.057", "O -1.009 0.849 -1.665", "O 0.385 1.872 -3.646", "H -1.789 -4.525 -0.225", "H -1.605 -0.905 -1.612", "H 1.280 -2.277 -1.001", "H 2.124 -0.544 3.046", "H -1.054 1.651 2.644", "H -1.287 -0.865 3.622", "H -0.152 -0.027 4.267", "H -0.053 0.671 -0.912", "H 2.948 0.296 1.131", "H -1.708 2.113 0.689", "H -3.188 2.160 0.162", "H -0.625 1.296 -2.480", "H -1.597 1.505 -1.173", "H 0.319 2.834 -3.749", "H 1.198 1.719 -3.088"]}, "run_times": ["search by a learned potential (OrbMol-v2) plus a model of solvation (32 atoms): 1,071 s on 32 vCPUs (AMD EPYC).", "convergence of saddles, with the descents to their ends, by B3LYP-D4 in C-PCM water, in PySCF, 7 runs (32 atoms): 717 to 1,066 s each on 16 vCPUs (AMD EPYC, Intel Xeon).", "relaxation of the lowest candidates by B3LYP-D4 in C-PCM water, in PySCF, 5 runs (32 atoms): 651 to 1,020 s each on 16 vCPUs (AMD EPYC, Intel Xeon).", "search by a learned potential (OrbMol-v2) plus a model of solvation, 6 runs (15 to 32 atoms): 150 to 2,372 s each on 16 vCPUs (AMD EPYC).", "vibrations by B3LYP-D4 in C-PCM water, in PySCF, 10 runs (32 atoms): 1,199 to 1,825 s each on 32 vCPUs (AMD EPYC, Intel Xeon).", "def2-TZVPD single points in PySCF, in four functionals in SMD water, and in ωB97M-V also in C-PCM and a vacuum, 12 runs (32 atoms): 1,050 to 1,757 s each on 8 vCPUs (AMD EPYC, Intel Xeon).", "relaxation of the lowest candidates by B3LYP-D4 in C-PCM water, in PySCF, 2 runs (15 to 16 atoms): 190 to 295 s each on 8 vCPUs (AMD EPYC).", "vibrations by B3LYP-D4 in C-PCM water, in PySCF, 3 runs (15 to 16 atoms): 205 to 237 s each on 16 vCPUs (AMD EPYC).", "relaxation of the lowest candidates by B3LYP-D4 in C-PCM water, in PySCF, 3 runs (8 to 16 atoms): 57 to 199 s each on 4 vCPUs (AMD EPYC).", "search by a learned potential (OrbMol-v2) plus a model of solvation, 2 runs (8 to 9 atoms): 161 to 208 s each on 4 vCPUs (AMD EPYC).", "vibrations by B3LYP-D4 in C-PCM water, in PySCF, 2 runs (8 to 9 atoms): 62 to 79 s each on 4 vCPUs (AMD EPYC).", "def2-TZVPD single points in PySCF, in four functionals in SMD water, and in ωB97M-V also in C-PCM and a vacuum, 5 runs (8 to 16 atoms): 118 to 324 s each on 4 vCPUs (AMD EPYC, Intel Xeon)."]}